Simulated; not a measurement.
{"formula": "Sr2ZnP2", "space_group": "Ibam", "property": "effective masses", "method": {"name": "r²SCAN+rVV10 without spin–orbit coupling or phonons, as the bare bands' conductivity masses, averaged over each edge's carriers at 300 K", "program": "The DFT code and BoltzTraP2 26.3.1", "known_error": "In our tests against HSE06 with spin–orbit coupling, r²SCAN's mean masses were 8% off for the electrons of 12 semiconductors and 13% off for the holes of nine, which were mostly too light."}, "notes": ["A carrier's mass is the harmonic mean over directions.", "The distance to the next band is the least at one k-point, among the states within 0.1 eV of the edge.", "Coordinates of k are in the reciprocal axes of the conventional cell."], "caution": "The crystal's structure or ground state is in some doubt; see the notes after the results.", "structure": {"cell": {"a": 6.443, "b": 12.456, "c": 6.173}, "sites": [["Sr", "8j", 0.1912, 0.3594, 0], ["Zn", "4a", 0, 0, 0.25], ["P", "8j", 0.2089, 0.1109, 0]], "relaxed_in": "r²SCAN+rVV10", "starting_structure": "a calculated one from the Open Quantum Materials Database"}, "values": {"electron_mass_mₑ": 0.66, "electron_masses_by_direction_mₑ": {"along b": 0.37, "along c": 0.85, "along a": 1.5}, "electron_density_of_states_mass_mₑ": 0.75, "effective_density_of_conduction_states_at_300_K_per_cm3": 1.6e+19, "conduction_bottom_at": "zone-boundary point k = (0, 1, 0)", "distance_to_the_next_conduction_band_eV": 0.2, "hole_mass_mₑ": 0.72, "hole_masses_by_direction_mₑ": {"along b": 0.41, "along c": 1.0, "along a": 1.4}, "hole_density_of_states_mass_mₑ": 1.1, "effective_density_of_valence_states_at_300_K_per_cm3": 2.7e+19, "valence_top_at": "Γ", "distance_to_the_next_valence_band_eV": 0.0}, "ground_state": {"method": "r²SCAN+rVV10", "program": "dft", "energy_above_hull_meV_per_atom": 0, "magnetic_order": "none"}, "notes_on_the_results": {"notes": ["The remaining notes are on the crystal's structure and ground state.", "At its size, the gap in r²SCAN+rVV10 is typically 20 to 40% too narrow, by our tests, and can be under half the real one."]}, "run_times": {"this_property": ["r²SCAN+rVV10 single point with band energies (10 atoms, 36 k-points, bands at 48 k-points): 15 s on 4 vCPUs (AMD EPYC).", "r²SCAN+rVV10 single point with band energies, 5 runs (10 atoms, 36 k-points): from 7 s (bands at 164 k-points) to 12 s (bands at 320 k-points) on 16 vCPUs (AMD EPYC), summing to 51 s.", "BoltzTraP2, band interpolation and Boltzmann transport (10 atoms, 5 bands, 630 irreducible k-points): 18 s on 4 vCPUs (Intel Xeon).", "Together these used 16 vCPU-minutes."]}}